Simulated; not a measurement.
{"formula": "La5Ti4O15", "space_group": "P2_1/c", "property": "effective masses", "method": {"name": "r²SCAN+U without spin–orbit coupling or phonons, as the bare bands' conductivity masses, averaged over each edge's carriers at 300 K", "program": "The DFT code and BoltzTraP2 26.3.1"}, "notes": ["A carrier's mass is the harmonic mean over directions.", "The distance to the next band is the least at one k-point, among the states within 0.1 eV of the edge.", "A density-of-states mass is that of one band with both spins which would hold as many carriers.", "The moments are held in their order, which a real crystal may have lost at 300 K. Another order, even of nearly the same energy, can halve or double a heavy mass.", "Values are capped at 50 mₑ. A heavier mass is only rough, and the interpolation's noise can make it far too light.", "These masses can depend strongly on the U, and with the same U two codes differed by a quarter in one of our tests. Real carriers in such a crystal may hop as small polarons, which are left out.", "Coordinates of k are in the reciprocal axes of the conventional cell.", "The remaining notes are on the crystal's structure and ground state.", "A real form can lie above another if it is made at high pressure or temperature. DFT can also misrank two forms, as r²SCAN puts rutile above anatase, and hcp Co above bcc.", "r²SCAN+U can choose the wrong magnetic order, or give one to a crystal that really has none.", "A U can give moments to a compound with one d electron that really has none, as it does the metal SrVO₃, and VO₂, whose ions really pair."], "caution": "Some of these results are doubtful; see the notes after them.", "structure": {"cell": {"a": 9.61, "b": 5.522, "c": 22.304, "beta": 90.04}, "sites": [["La", "4e", 0.071, 0.2466, 0.2897], ["La", "4e", 0.0865, 0.2469, 0.6089], ["La", "4e", 0.2501, 0.7402, 0.4975], ["La", "4e", 0.4045, 0.2453, 0.7172], ["La", "4e", 0.4182, 0.2458, 0.3918], ["Ti", "4e", 0.0825, 0.249, 0.4485], ["Ti", "4e", 0.2504, 0.7457, 0.342], ["Ti", "4e", 0.2532, 0.7461, 0.6581], ["Ti", "4e", 0.4177, 0.2484, 0.051], ["O", "2a", 0, 0, 0], ["O", "2b", 0.5, 0, 0], ["O", "2c", 0, 0, 0.5], ["O", "2d", 0.5, 0, 0.5], ["O", "4e", 0.0774, 0.7073, 0.8025], ["O", "4e", 0.0855, 0.7188, 0.1024], ["O", "4e", 0.1429, 0.5432, 0.4032], ["O", "4e", 0.1571, 0.0066, 0.197], ["O", "4e", 0.1785, 0.0094, 0.6994], ["O", "4e", 0.1828, 0.032, 0.3958], ["O", "4e", 0.2508, 0.2492, 0.4994], ["O", "4e", 0.3005, 0.0503, 0.8063], ["O", "4e", 0.3171, 0.5173, 0.5933], ["O", "4e", 0.3522, 0.0102, 0.6069], ["O", "4e", 0.369, 0.5329, 0.805], ["O", "4e", 0.4036, 0.7052, 0.4035], ["O", "4e", 0.4259, 0.6922, 0.696]], "relaxed_in": "r²SCAN+U (U = 1.4 eV on Ti)", "starting_structure": "a measured one from the Crystallography Open Database"}, "values": {"electron_mass_mₑ": 7.1, "electron_masses_by_direction_mₑ": {"along b": 4.0, "along a": 6.0, "along c": "over 50"}, "electron_density_of_states_mass_mₑ": 5.7, "effective_density_of_conduction_states_at_300_K_per_cm3": 3.4e+20, "conduction_bottom_at": "zone-boundary point k = (0.5, 0, 0)", "distance_to_the_next_conduction_band_of_its_spin_eV": 0.0, "distance_to_the_conduction_bottom_of_the_other_spin_eV": 0.12, "hole_mass_mₑ": 1.8, "hole_masses_by_direction_mₑ": {"along a": 0.82, "along b": 2.1, "along c": "over 50"}, "hole_density_of_states_mass_mₑ": 1.7, "effective_density_of_valence_states_at_300_K_per_cm3": 5.4e+19, "valence_top_at": "zone-boundary point k = (0, 0.5, 0.5)", "distance_to_the_next_valence_band_of_its_spin_eV": 0.0, "distance_to_the_valence_top_of_the_other_spin_eV": "over 3"}, "ground_state": {"method": "r²SCAN+U", "program": "dft", "energy_above_hull_meV_per_atom": 43, "magnetic_order": "ferromagnetic", "kind_of_order_is_decided_in_this_method": false}, "notes_on_the_results": {"notes": ["Electrons, whose edge lies at the zone-boundary point k = (0.5, 0, 0): 4.00 mₑ along b, 6.03 along a and 120 along c, with a harmonic mean of 7.08. Their density-of-states mass, that of one band with both spins which would hold as many carriers as all their valleys do, is 5.68 mₑ. Two bands of one spin meet at the edge. The other spin's edge lies about 0.12 eV higher.", "Holes, whose edge lies at the zone-boundary point k = (0, 0.5, 0.5): 0.82 mₑ along a, 2.07 along b and 1300 along c, with a harmonic mean of 1.76. Their density-of-states mass, that of one band with both spins which would hold as many carriers as all their valleys do, is 1.67 mₑ. Two bands of one spin meet at the edge. The other spin's edge lies about 3.23 eV lower.", "HSE06 puts the conduction bottom at zone-boundary point k = (0, 0.5, 0.5), so the electrons' masses may differ from these.", "The gap of these bands, 0.24 eV, is well under HSE06's, 0.53, but HSE06 can overstate the gaps of such compounds, so either may be the nearer.", "The real crystal may be a metal, without these band edges.", "The remaining notes are on the crystal's structure and ground state.", "The crystal's relaxation began in space group P-3c1 with 48 atoms in the primitive cell, and didn't keep that symmetry.", "Another structure of this formula, one built by analogy with a form of BaLa₄Ti₄O₁₅, in space group P2_1/c too but with its atoms arranged differently, lies 37 meV per atom below the crystal."], "on_the_method": {"known_error": "We have no test on magnets or on bands as narrow as its electrons', whose masses depend strongly on the functional and the U, and whose real carriers often hop as small polarons."}}, "run_times": {"this_property": ["r²SCAN+U single point with band energies, 6 runs (96 atoms, 150 k-points, spin-polarised): from 6.3 min (bands at 1 k-point) to 25 min (bands at 320 k-points) on 16 vCPUs, summing to 99 min.", "BoltzTraP2, band interpolation and Boltzmann transport (96 atoms, 26 bands, 380 irreducible k-points): 4 s on 4 vCPUs (AMD EPYC).", "Together these used 26 vCPU-hours."]}}